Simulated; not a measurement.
{"formula": "MgBeSn2P4", "space_group": "I-4", "property": "refractive index and optical absorption", "method": {"name": "r²SCAN by independent particles, moved to HSE06's gap, without excitons, local fields, phonons or spin–orbit coupling", "program": "dft", "known_error": "In our tests on 54 crystals with direct gaps over 1.2 eV, it missed the refractive index measured below the gap by 3% on average, while Abbe numbers were about a quarter too high, and absorption near the edge was often only half the measured."}, "notes": ["The onsets share the error of HSE06's gap. In our tests on 150 semiconductors to which it gave 1 to 4 eV, HSE06 missed the measured gap by 0.3 eV on average, and was up to about 1 eV too narrow in ionic ones.", "The remaining notes are on the crystal's structure and ground state.", "The gap in r²SCAN is typically 20 to 30% too narrow, by our tests."], "caution": "Some of these results are doubtful; see the notes after them.", "structure": {"cell": {"a": 5.613, "c": 11.34}, "sites": [["Mg", "2a", 0, 0, 0], ["Be", "2c", 0, 0.5, 0.25], ["Sn", "2b", 0, 0, 0.5], ["Sn", "2d", 0, 0.5, 0.75], ["P", "8g", 0.2251, 0.2739, 0.1346]], "relaxed_in": "r²SCAN", "starting_structure": "a calculated one from the Open Quantum Materials Database"}, "values": {"refractive_index_at_long_wavelengths": 2.98, "electronic_permittivity": 8.88, "refractive_index_at_589_nm": 3.43, "refractive_index_at_589_nm_by_polarisation": {"across c": 3.45, "along c": 3.41}, "birefringence_at_long_wavelengths": 0.03, "birefringence_at_589_nm": 0.039, "abbe_number": null, "onset_of_direct_absorption_at_1_per_μm_eV": 2.0, "onset_above_band_gap_eV": 0.13, "onset_of_direct_absorption_at_10_per_μm_eV": 2.77, "direct_absorption_at_589_nm_per_μm": 2.2, "efficiency_of_an_ideal_solar_cell_0.5_μm_thick_by_direct_absorption_percent": 20.9}, "ground_state": {"method": "r²SCAN", "program": "dft", "energy_above_hull_meV_per_atom": 30, "magnetic_order": "none"}, "notes_on_the_results": {"notes": ["Every transition is moved up by 0.42 eV, which makes the least direct gap 1.94 eV, as in HSE06. The band gap in HSE06 is 1.88 eV, and without phonons nothing is absorbed between the two.", "The transition across r²SCAN's least direct gap, at Γ, is allowed: its Kane energy 2|p|²/m is 3.57 eV, as a mean over polarisations (5.4 across c and 0.00 along c). That is summed over the 2 transitions within about 0.03 eV of the lowest. Another strong transition lies only 0.10 eV higher, and isn't counted.", "Some polarisation reaches 1 per μm at 1.97 eV, and at 2.06 eV all of them do, a spread of 0.09 eV. By axis, it is first reached at 1.97 eV across c and 2.06 eV along c.", "Up to 9 eV, the mean ε₂, smoothed, has a peak of 17 at 5.2 eV.", "Light of 589 nm lies above the direct gap, so the index there is the real part of a complex one, which we haven't tested and which can change fast with the wavelength. The mean index rises by 0.3222 from 656 to 486 nm, for an Abbe number of 7.6, which doesn't count, since the crystal absorbs at or near those wavelengths.", "Sunlight (AM1.5G) offers 17.6 mA/cm² above the band gap of 1.88 eV, of which a film 500 nm thick on a mirror, with no reflection at its front, absorbs 14.5 by direct transitions. With only the radiative loss of a perfect absorber with that gap, a film's efficiency would be 20.9%."]}, "run_times": {"this_property": ["HSE06 single point with band energies (8 atoms, 75 k-points, bands at 3 k-points): 16 s on 16 vCPUs (AMD EPYC).", "r²SCAN single point with independent-particle optics, 2 runs (8 atoms, 5×5×5 k-mesh): 8 s (1 k-point for the optics, 14 empty bands) and 54 s (34 empty bands) on 4 vCPUs (AMD EPYC).", "Together these used 8.4 vCPU-minutes."]}}